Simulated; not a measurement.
{"series": "Permittivity and gap: anatase TiO₂ with n times 1 Nd for Ti and 1 Ta for Ti, in the lowest arrangement found, stress-free", "what_changes": "the share", "about": "These values are gathered from the members' own records, and the series may have further members that aren't given here. A pair of members is compared in the methods that have both. The methods disagree on it if two put it in opposite orders, each by more than any stated margin, and it's otherwise too close to tell if one is within that margin. Signs are counted likewise. A percentage is null where the mean size is within the margin. Agreement between methods doesn't show that they're right.", "quantities": [{"quantity": "1000 over the mean static permittivity"}, {"quantity": "the permittivity between fields of ±1 MV/cm along the most polarisable axis", "methods_and_checks": [{"for": ["n = 0"], "about": "DFT in VASP at 0 K, in small ordered cells, from structures that the learned potential PET-MAD proposed. Each functional has its own relaxations. Of the checks against measurements that bear on such cells, r²SCAN+rVV10 passed none and missed 1, as the members' records say."}, {"for": ["n = 1 in 16 formula units, Ti₁₄NdTaO₃₂", "n = 1 in 8 formula units, Ti₆NdTaO₁₆"], "about": "DFT in VASP at 0 K, in small ordered cells, from structures that the learned potential PET-MAD proposed. Each functional has its own relaxations. Of the checks against measurements that bear on such cells, r²SCAN+rVV10 passed none and missed 1, as the members' records say. A doped cell is one arrangement in one shape of cell, either of which can decide the sign of a change."}], "members": [{"member": "n = 0", "r²SCAN+rVV10": 57.3, "PBEsol": 62.6}, {"member": "n = 1 in 16 formula units, Ti₁₄NdTaO₃₂", "note": "The field switches it in r²SCAN+rVV10 and PBEsol. Its own record lists a doubt.", "r²SCAN+rVV10": 78.7, "PBEsol": 83.6}, {"member": "n = 1 in 8 formula units, Ti₆NdTaO₁₆", "note": "Its own record lists a doubt.", "r²SCAN+rVV10": 46.2, "PBEsol": 51.6}], "agreement": {"margin": 2.0, "all methods": {"on_each_member's_sign": {"agree": 3, "disagree": 0}, "on_each_pair's_order": {"agree": 3, "disagree": 0}}, "PBEsol against r²SCAN+rVV10": {"on_each_member's_sign": {"agree": 3, "disagree": 0}, "on_each_pair's_order": {"agree": 3, "disagree": 0}, "mean_difference": 5.2, "mean_absolute_difference_as_percent_of_the_mean_size": 8.6, "mean_absolute_difference_in_changes_between_members_as_percent_of_their_mean_size": 1.5}}}, {"quantity": "the gap, in eV", "methods_and_checks": [{"for": ["n = 0"], "about": "DFT in VASP at 0 K, in small ordered cells, from structures that the learned potential PET-MAD proposed. Each functional has its own relaxations, but for the hybrids and any G₀W₀, which are on the r²SCAN+rVV10 structures. Of the checks against measurements that bear on such cells, HSE06 passed 1 and missed none, as the members' records say."}, {"for": ["n = 1 in 16 formula units, Ti₁₄NdTaO₃₂", "n = 1 in 8 formula units, Ti₆NdTaO₁₆"], "about": "DFT in VASP at 0 K, in small ordered cells, from structures that the learned potential PET-MAD proposed. Each functional has its own relaxations, but for the hybrids and any G₀W₀, which are on the r²SCAN+rVV10 structures. Of the checks against measurements that bear on such cells, HSE06 passed 1 and missed none, as the members' records say. A doped cell is one arrangement in one shape of cell, either of which can decide the sign of a change."}], "members": [{"member": "n = 0", "r²SCAN+rVV10": 2.55, "PBEsol": 2.14, "HSE06": 3.69, "dielectric-dependent hybrid": 3.5, "G₀W₀": 3.91}, {"member": "n = 1 in 16 formula units, Ti₁₄NdTaO₃₂", "note": "Its own record lists a doubt.", "r²SCAN+rVV10": 2.5, "PBEsol": 2.12, "HSE06": 3.65, "dielectric-dependent hybrid": 3.58}, {"member": "n = 1 in 8 formula units, Ti₆NdTaO₁₆", "note": "Its own record lists a doubt.", "r²SCAN+rVV10": 2.62, "PBEsol": 2.15, "HSE06": 3.77, "dielectric-dependent hybrid": 3.78}], "agreement": {"margin": 0.02, "all methods": {"on_each_member's_sign": {"agree": 3, "disagree": 0}, "on_each_pair's_order": {"agree": 1, "disagree": 1, "too_close_to_tell": 1}}, "PBEsol against r²SCAN+rVV10": {"on_each_member's_sign": {"agree": 3, "disagree": 0}, "on_each_pair's_order": {"agree": 1, "disagree": 0, "too_close_to_tell": 2}, "mean_difference": -0.42, "mean_absolute_difference_as_percent_of_the_mean_size": 16.4, "mean_absolute_difference_in_changes_between_members_as_percent_of_their_mean_size": 75.0}, "HSE06 against r²SCAN+rVV10": {"on_each_member's_sign": {"agree": 3, "disagree": 0}, "on_each_pair's_order": {"agree": 3, "disagree": 0}, "mean_difference": 1.15, "mean_absolute_difference_as_percent_of_the_mean_size": 44.9, "mean_absolute_difference_in_changes_between_members_as_percent_of_their_mean_size": 8.3}, "dielectric-dependent hybrid against r²SCAN+rVV10": {"on_each_member's_sign": {"agree": 3, "disagree": 0}, "on_each_pair's_order": {"agree": 2, "disagree": 1}, "mean_difference": 1.06, "mean_absolute_difference_as_percent_of_the_mean_size": 41.6, "mean_absolute_difference_in_changes_between_members_as_percent_of_their_mean_size": 175.0}}}]}